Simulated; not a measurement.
{"formula": "Zr5Ni2Al", "space_group": "I4/mmm", "property": "electric field gradients and quadrupole couplings", "method": {"name": "r²SCAN", "program": "our DFT code", "known_error": "In our tests on 74 crystals, none a known magnet or with a U, 83 quadrupole couplings lay typically 10% from the measured ones, but small ones can be far off, and in four salts with nearly degenerate d orbitals Fe's Mössbauer splittings were mostly 1.6 to 3 times too large."}, "notes": ["The gradients are for atoms at rest. Vzz is the tensor's principal value of largest size. A coupling is the size of eQVzz/h, for the isotope's tabulated quadrupole moment Q (Stone, IAEA, INDC(NDS)-0833, 2021). A site's number counts its element's sites in the structure's order.", "The gradient at Ni is less sure than the known error says. In our repeats of gradients over 0.3 × 10²¹ V/m² that passed our other checks, our DFT code's and VASP's sizes differed by over a quarter at 17 of 48 sites of Ni and 12 of 44 of Ir, against 4% of all others.", "The gradients are those of the magnetic state, whose order, uneven filling of the orbitals or slight distortion can give a site a gradient or an asymmetry that the structure's symmetry forbids. Where it makes a site's atoms differ, the largest is given. An NQR line leaves out the hyperfine field of that order, which would split it."], "caution": "Some of these results are doubtful; see the notes after them.", "values": {"sites": {"Zr1": {"Vzz_1e21_V_per_m2": 4.38, "asymmetry": 0.0, "isotope": "91Zr", "quadrupole_coupling_size_MHz": 18.6, "highest_NQR_line_MHz": 5.59}, "Zr2": {"Vzz_1e21_V_per_m2": -1.85, "asymmetry": 0.17, "isotope": "91Zr", "quadrupole_coupling_size_MHz": 7.88, "highest_NQR_line_MHz": 2.35}, "Ni": {"Vzz_1e21_V_per_m2": -0.88, "asymmetry": 0.0, "isotope": "61Ni", "quadrupole_coupling_size_MHz": 3.43, "highest_NQR_line_MHz": 1.72}, "Al": {"Vzz_1e21_V_per_m2": 0.18, "asymmetry": 0.0, "Vzz_axis": "along c", "isotope": "27Al", "quadrupole_coupling_size_MHz": 0.638, "highest_NQR_line_MHz": 0.191}}}, "structure": {"cell": {"a": 4.372, "c": 15.587}, "sites": [["Zr", "2a", 0, 0, 0], ["Zr", "8g", 0, 0.5, 0.1405], ["Ni", "4e", 0, 0, 0.2471], ["Al", "2b", 0, 0, 0.5]], "relaxed_in": "r²SCAN", "starting_structure": "a calculated one from the Alexandria database"}, "ground_state": {"method": "r²SCAN", "program": "our DFT code", "energy_above_hull_meV_per_atom": 107, "magnetic_order": "antiferromagnetic"}, "notes_on_the_results": {"notes": ["By Löwdin's projections, Al's p orbital along the axis of Vzz holds 0.87 electrons, and the two across it 0.88 each on average. These counts move charge from anions to cations, so they compare only between sites with like neighbours, and to about 0.03 electron. In our tests an imbalance of under 0.2 electron followed the gradient poorly.", "At Zr1, Zr2 and Ni, a coarser mesh of k-points may change the gradient by up to a quarter, or by 0.04 × 10²¹ V/m² where it is small.", "The remaining notes are on the crystal's structure and ground state.", "DFT often gives a metal weak moments that the real one lacks, so this one's may not be real."]}, "run_times": {"this_property": ["Our DFT code, r²SCAN single point with electric field gradients, 2 runs (16 atoms, spin-polarised): 17 s (288 k-points) and 48 s (676 k-points) on 16 vCPUs.", "Our DFT code, r²SCAN single point (16 atoms, 288 k-points, spin-polarised): 37 s on 16 vCPUs (Intel Xeon).", "Together these used 27 vCPU-minutes."]}}